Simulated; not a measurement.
{"formula": "C3H10Cu2N14", "space_group": "P-1", "property": "effective masses", "method": {"name": "r²SCAN+rVV10 without spin–orbit coupling or phonons, as the bare bands' conductivity masses, averaged over each edge's carriers at 300 K", "program": "The DFT code and BoltzTraP2 26.3.1"}, "notes": ["A carrier's mass is the harmonic mean over directions.", "The distance to the next band is the least at one k-point, among the states within 0.1 eV of the edge.", "The moments are held in their order, which a real crystal may have lost at 300 K. Another order, even of nearly the same energy, can halve or double a heavy mass.", "Values are capped at 50 mₑ. A heavier mass is only rough, and the interpolation's noise can make it far too light.", "The remaining notes are on the crystal's structure and ground state.", "r²SCAN makes azides too stable beside N₂. So an azide can seem stable though the real one would release energy by giving off N₂.", "Without a U, the gap in r²SCAN+rVV10 of a compound with moments on an open d shell can be several times too narrow.", "r²SCAN+rVV10 can choose the wrong magnetic order, or give one to a crystal that really has none."], "caution": "Some of these results are doubtful; see the notes after them.", "values": {"electron_mass_mₑ": "over 50", "electron_masses_by_direction_mₑ": {"along b": 21, "at 6° from [10−1]": "over 50", "at 22° from [101]": "over 50"}, "electron_density_of_states_mass_mₑ": 12, "effective_density_of_conduction_states_at_300_K_per_cm3": 1e+21, "distance_to_the_next_conduction_band_of_its_spin_eV": 0.04, "hole_mass_mₑ": "over 50", "hole_masses_by_direction_mₑ": {"at 4° from b": "over 50", "at 18° from c": "over 50", "at 18° from the normal to the bc plane": "over 50"}, "hole_density_of_states_mass_mₑ": 15, "effective_density_of_valence_states_at_300_K_per_cm3": 1.5e+21, "distance_to_the_next_valence_band_of_its_spin_eV": 0.0}, "structure": {"cell": {"a": 7.387, "b": 8.107, "c": 9.778, "alpha": 91.55, "beta": 92.94, "gamma": 98.61}, "sites": [["Cu", "2i", 0.1951, 0.4273, 0.4731], ["Cu", "2i", 0.22, 0.7188, 0.6847], ["C", "2i", 0.1185, 0.9838, 0.8461], ["C", "2i", 0.1853, 0.6461, 0.9748], ["C", "2i", 0.2902, 0.936, 0.9152], ["N", "2i", 0.1168, 0.6612, 0.4891], ["N", "2i", 0.1126, 0.9306, 0.6998], ["N", "2i", 0.1543, 0.4283, 0.2754], ["N", "2i", 0.1515, 0.7554, 0.3964], ["N", "2i", 0.1804, 0.8416, 0.3071], ["N", "2i", 0.2336, 0.3495, 0.2], ["N", "2i", 0.2577, 0.1991, 0.4818], ["N", "2i", 0.299, 0.4975, 0.6599], ["N", "2i", 0.3035, 0.2753, 0.1205], ["N", "2i", 0.2965, 0.7573, 0.8844], ["N", "2i", 0.3706, 0.4104, 0.738], ["N", "2i", 0.3937, 0.1663, 0.433], ["N", "2i", 0.4393, 0.3261, 0.8097], ["N", "2i", 0.4778, 0.8738, 0.6127], ["H", "2i", -0.0178, 0.9178, 0.6568], ["H", "2i", -0.0049, 0.9203, 0.8897], ["H", "2i", 0.0437, 0.6688, 0.9661], ["H", "2i", 0.1187, 0.1181, 0.8588], ["H", "2i", 0.19, 0.0182, 0.6452], ["H", "2i", 0.1897, 0.5167, 0.944], ["H", "2i", 0.2374, 0.6681, 0.0813], ["H", "2i", 0.2945, 0.9615, 0.0258], ["H", "2i", 0.4103, 0.0081, 0.8734], ["H", "2i", 0.43, 0.7372, 0.8955]], "relaxed_in": "r²SCAN+rVV10", "starting_structure": "a measured one from the Crystallography Open Database"}, "ground_state": {"method": "r²SCAN+rVV10", "program": "dft", "energy_above_hull_meV_per_atom": 357, "magnetic_order": "antiferromagnetic"}, "notes_on_the_results": {"notes": ["Electrons: 20.8 mₑ along b, 3400 at 6° from [10−1] and 14000 at 22° from [101], with a harmonic mean of 62. Their density-of-states mass, with all bands and valleys, is 12.0 mₑ. At the edge's own wavevector, the next band of its spin lies 0.06 eV higher. Among the states within 0.1 eV of the edge, that vertical distance falls to about 0.04 eV.", "Holes: 86 mₑ at 4° from b, 320 at 18° from c and 640 at 18° from the normal to the bc plane, with a harmonic mean of 180. Their density-of-states mass, with all bands and valleys, is 15.1 mₑ. At the edge's own wavevector, the next band of its spin lies 0.04 eV lower. Among the states within 0.1 eV of the edge, that vertical distance falls to zero.", "The gap of these bands, 1.02 eV, is well under HSE06's, 2.57, but HSE06 can overstate the gaps of such compounds, so either may be the nearer.", "The magnetic cell is twice as large as the crystal's primitive cell. That folds the bands, so the next band can be the same one, brought from another wavevector.", "A check of the slopes at some points suggests that the interpolation makes the holes about 13% too heavy.", "The remaining notes are on the crystal's structure and ground state.", "Its volume ends 6% smaller than in the measured structure from which it began. The calculation leaves out thermal and zero-point expansion."], "on_the_method": {"known_error": "We have no test on magnets or on bands as narrow as its electrons' and holes', whose masses depend strongly on the functional, and whose real carriers often hop as small polarons."}}, "run_times": {"this_property": ["r²SCAN+rVV10 single point with band energies, 6 runs (116 atoms, 48 k-points, spin-polarised): from 1.9 min (bands at 28 k-points) to 7.0 min (bands at 160 k-points) on 16 vCPUs (AMD EPYC), summing to 29 min.", "BoltzTraP2, band interpolation and Boltzmann transport (116 atoms, 20 bands, 28 irreducible k-points): 3 s on 4 vCPUs (AMD EPYC).", "Together these used 7.7 vCPU-hours."]}}